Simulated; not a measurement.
{"formula": "La2SnBi5", "space_group": "Cmmm", "property": "Mössbauer parameters", "of": {"nucleus": "119Sn"}, "method": {"name": "r²SCAN+rVV10", "program": "dft", "known_error": "In our tests its isomer shifts missed 27 measured ones by 0.12 mm/s on average, and its splittings were typically a quarter off, and too large for tin(II)."}, "notes": ["The parameters are for atoms at rest. Velocities are for the γ ray of 23.87 keV. The splitting has the sign of eQVzz, for the excited level's tabulated quadrupole moment Q of −132 mb (Stone, IAEA, INDC(NDS)-0833, 2021).", "The isomer shift is against CaSnO₃ or SnO₂, from the density at the nucleus by a straight line that is fitted to the measured shifts of 27 sites. How well it ranks similar crystals hasn't been tested.", "Spin–orbit coupling is left out, which can move the gradients at and beside Sn and Bi. In our tests it moved some heavy elements' by next to nothing, and Bi's in Bi₂Se₃ by over half."], "structure": {"cell": {"a": 9.734, "b": 9.866, "c": 5.044}, "sites": [["La", "4i", 0, 0.2484, 0], ["Sn", "2c", 0.5, 0, 0.5], ["Bi", "2d", 0, 0, 0.5], ["Bi", "4f", 0.25, 0.25, 0.5], ["Bi", "4g", 0.2563, 0, 0]], "relaxed_in": "r²SCAN+rVV10", "starting_structure": "a calculated one from the Alexandria database"}, "values": {"sites": {"Sn": {"isomer_shift_mm_per_s": 2.67, "quadrupole_splitting_mm_per_s": -1.41, "Vzz_1e21_V_per_m2": 17.0, "asymmetry": 0.02, "Vzz_axis": "along a"}}}, "ground_state": {"method": "r²SCAN+rVV10", "program": "dft", "energy_above_hull_meV_per_atom": 44, "magnetic_order": "none"}, "notes_on_the_results": {"notes": ["By Löwdin's projections, Sn's valence shell holds 1.65 s and 2.52 p electrons, of which the p orbital along the axis of Vzz holds 0.72 electrons, and the two across it 0.90 each on average. These counts move charge from anions to cations, so they compare only between sites with like neighbours, and to about 0.03 electron. In our tests an imbalance of under 0.2 electron followed the gradient poorly. In a few test crystals an s electron was worth about +3.6 mm/s of shift, and a p electron −0.4."]}, "run_times": {"this_property": ["r²SCAN+rVV10 single point with electric field gradients, 2 runs (8 atoms): 19 s (800 k-points) and 28 s (1,584 k-points) on 16 vCPUs (AMD EPYC).", "r²SCAN+rVV10 single point (8 atoms, 350 k-points): 34 s on 4 vCPUs (AMD EPYC).", "Together these used 15 vCPU-minutes."]}}